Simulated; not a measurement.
{"formula": "Rb2NaTlCl6", "space_group": "P2_1/c", "property": "orbital make-up of the electronic states", "method": {"name": "r²SCAN+rVV10, with Löwdin's projections of the states", "program": "our DFT code", "known_error": "In our tests on 61 crystals, our DFT code and VASP agreed within 0.05 eV on a centre and 1 point on a share nine times in ten, but another choice of orbitals often changes a share by 10 to 60% of itself, and typically moves a centre by 0.1 eV, or by 0.3 for an early metal's d and 0.7 for a metal's p."}, "notes": ["Our DFT code projects the states on free atoms' orbitals, made orthogonal by Löwdin's method, and our own script averages over energy, so counts and shares are approximate.", "A shell's centre is the mean energy of the middle 80% of its filled states, over all its element's atoms, and its marks are the means around their 10% and 90% points. Its count includes its share of the bonds, so a formally empty shell has one too.", "Energies are from the valence-band top, and states are counted down to −17 eV. A shell may have gaps between its marks, so its centre is a mean and needn't be a level. Weight in a distant band can pull a mark far out, and the centre too.", "The shares of the highest filled and the lowest empty state are means over any states that are degenerate with them. Those within 0.3 eV can differ, since a flatter band nearby can outweigh that state.", "The rest of the states lies in shells that aren't named, such as most elements' outer s, or in no orbital, as between the atoms. Most metals' empty p shells aren't projected on, so their neighbours' counts and shares take in part of that weight.", "These states are calculated without spin–orbit coupling, which would split Rb 4p and Tl 6p.", "The remaining notes are on the crystal's structure and ground state.", "The gap of a halide in r²SCAN+rVV10 is typically 25 to 35% too narrow, by our tests."], "caution": "The crystal's structure or ground state is in some doubt; see the notes after the results.", "structure": {"cell": {"a": 7.272, "b": 7.435, "c": 12.741, "beta": 124.69}, "sites": [["Rb", "4e", 0.2355, 0.0547, 0.7504], ["Na", "2a", 0, 0, 0], ["Tl", "2d", 0.5, 0, 0.5], ["Cl", "4e", 0.1764, 0.198, 0.4662], ["Cl", "4e", 0.2733, 0.7111, 0.4698], ["Cl", "4e", 0.3195, 0.0022, 0.2565]], "relaxed_in": "r²SCAN+rVV10", "starting_structure": "a calculated one from the Alexandria database"}, "values": {"filled_shells": {"Rb 4p": {"electrons_per_atom": 6.0, "centre_eV": -8.15, "lower_mark_eV": -8.2, "upper_mark_eV": -8.1}, "Tl 6s": {"electrons_per_atom": 1.0, "centre_eV": -5.48, "lower_mark_eV": -12.5, "upper_mark_eV": -4.8}, "Tl 6p": {"electrons_per_atom": 1.3, "centre_eV": null, "lower_mark_eV": null, "upper_mark_eV": -1.9}, "Cl 3p": {"electrons_per_atom": 5.6, "centre_eV": -0.83, "lower_mark_eV": -2.5, "upper_mark_eV": -0.2}}, "shares_within_0.3_eV_of_the_valence_band_top_percent": {"Cl 3p": 98, "the rest": 2}, "shares_within_0.3_eV_of_the_conduction_band_bottom_percent": {"Tl 6s": 43, "Cl 3p": 42, "the rest": 16}, "shares_of_the_highest_filled_state_percent": {"Cl 3p": 99, "the rest": 1}, "shares_of_the_lowest_empty_state_percent": {"Tl 6s": 41, "Cl 3p": 37, "the rest": 21}}, "ground_state": {"method": "r²SCAN+rVV10", "program": "our DFT code", "energy_above_hull_meV_per_atom": 0, "magnetic_order": "none"}, "notes_on_the_results": {"notes": ["Part of Tl 6p lies far down, among the s bands, which pull its lower mark down to −13.3 eV, and can pull its centre too, which comes out at −6.48 eV, so neither is given as a value.", "The highest energy at which Rb 4p holds most of the states is −8.09 eV, and the next band begins 3.00 eV above that.", "The remaining notes are on the crystal's structure and ground state.", "Learned potentials relaxed some other structures of this formula and put them higher, and DFT didn't calculate them, so one may still be lower."]}, "run_times": {"this_property": ["Our DFT code, r²SCAN+rVV10 single point with density of states (20 atoms, 48 k-points, 384-point k-mesh for the density of states): 76 s on 16 vCPUs (AMD EPYC)."]}}